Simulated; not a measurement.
{"formula": "Ca7HfN6", "space_group": "Ibam", "property": "orbital make-up of the electronic states", "method": {"name": "r²SCAN, with Löwdin's projections of the states", "program": "our DFT code", "known_error": "In our tests on 61 crystals, our DFT code and VASP agreed within 0.05 eV on a centre and 1 point on a share nine times in ten, but another choice of orbitals often changes a share by 10 to 60% of itself, and typically moves a centre by 0.1 eV, or by 0.3 for an early metal's d and 0.7 for a metal's p."}, "notes": ["Our DFT code projects the states on free atoms' orbitals, made orthogonal by Löwdin's method, and our own script averages over energy, so counts and shares are approximate.", "A shell's centre is the mean energy of the middle 80% of its filled states, over all its element's atoms, and its marks are the means around their 10% and 90% points. Its count includes its share of the bonds, so a formally empty shell has one too.", "What a shell has below the lowest energy that is counted, as in the 2s bands of N, O and F, is left out, so its count can be short.", "Energies are from the valence-band top, and states are counted down to −12 eV. A shell may have gaps between its marks, so its centre is a mean and needn't be a level. Weight in a distant band can pull a mark far out, and the centre too.", "The shares of the highest filled and the lowest empty state are means over any states that are degenerate with them. Those within 0.3 eV can differ, since a flatter band nearby can outweigh that state.", "The empty d shell of Ca is projected on for the shares, and not for the counts.", "The d shell of Ca is wide enough to take in part of the neighbours' states, so its weight in the filled states can be too high.", "These states are calculated without spin–orbit coupling, which would split Hf 5d.", "The remaining notes are on the crystal's structure and ground state.", "The gap in r²SCAN is typically 20 to 30% too narrow, by our tests."], "caution": "Some of these results are doubtful; see the notes after them.", "values": {"filled_shells": {"Hf 5d": {"electrons_per_atom": 2.4, "centre_eV": -1.98, "lower_mark_eV": -2.5, "upper_mark_eV": -1.0}, "N 2p": {"electrons_per_atom": 4.7, "centre_eV": -1.05, "lower_mark_eV": -2.3, "upper_mark_eV": -0.3}}, "shares_within_0.3_eV_of_the_valence_band_top_percent": {"N 2p": 81, "Ca 3d": 14, "Hf 5d": 1, "the rest": 4}, "shares_within_0.3_eV_of_the_conduction_band_bottom_percent": {"Ca 3d": 23, "N 2p": 7, "Hf 5d": 7, "the rest": 63}, "shares_of_the_highest_filled_state_percent": {"N 2p": 88, "Ca 3d": 8, "the rest": 3}, "shares_of_the_lowest_empty_state_percent": {"Ca 3d": 20, "Hf 5d": 6, "N 2p": 4, "the rest": 70}}, "structure": {"cell": {"a": 6.349, "b": 11.692, "c": 12.944}, "sites": [["Ca", "4a", 0, 0, 0.25], ["Ca", "8j", 0.2185, 0.0428, 0], ["Ca", "16k", 0.1148, 0.2727, 0.1219], ["Hf", "4b", 0.5, 0, 0.25], ["N", "8j", 0.1196, 0.8429, 0], ["N", "16k", 0.1979, 0.3923, 0.3283]], "relaxed_in": "r²SCAN", "starting_structure": "a calculated one from the Materials Project"}, "ground_state": {"method": "r²SCAN", "program": "our DFT code", "energy_above_hull_meV_per_atom": 53, "magnetic_order": "none"}, "notes_on_the_results": {"notes": ["The rest of the states lies in shells that aren't named, such as most elements' outer s, or in no orbital, as between the atoms. At the conduction-band bottom it is so large that the named shells are a poor description. Most metals' empty p shells aren't projected on, so their neighbours' counts and shares take in part of that weight."]}, "run_times": {"this_property": ["Our DFT code, r²SCAN single point with density of states, 2 runs (28 atoms, 5×5×5 k-mesh, 10×10×10 k-mesh for the density of states): 93 to 97 s each on 16 vCPUs (AMD EPYC).", "Of these, the runs added for the analysis of the shells (methods run: r²SCAN) used 26 vCPU-minutes.", "Of these, the runs added for the analysis of the band edges (methods run: r²SCAN) used 25 vCPU-minutes.", "A calculation may also rest on runs that weren't added for it."]}}